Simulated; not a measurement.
{"formula": "Zr3FeSi3", "space_group": "C2/m", "property": "plasma frequency and Fermi velocity", "method": {"name": "r²SCAN", "program": "The DFT code and BoltzTraP2 26.3.1", "known_error": "In our tests on 28 metals, its plasma frequencies missed the measured ones by 13% in the median and were mostly too high, most of all in the magnets Fe and FeSn, at 1.7 and 2.6 times the measured."}, "notes": ["BoltzTraP2 interpolated the bands from 4900 irreducible k-points. The sums over the Fermi surface are at 300 K, without spin–orbit coupling, averaged over magnetic domains. The plasma frequency is Drude's, unscreened. All electrons are taken to have one mean free path λ, which isn't calculated. Correlations that make electrons heavier are left out.", "These are the figures of the magnetic order that is given, and can change much with that order.", "The remaining notes are on the crystal's structure and ground state.", "r²SCAN puts the magnetic metals Cr, Fe and Co too low in energy beside many of their compounds, so one that has been made can seem unstable, most of all where that element is among its competing phases.", "r²SCAN can give a metal moments that are too large, or that the real one lacks, and can choose the wrong order."], "caution": "The crystal's structure or ground state is in some doubt; see the notes after the results.", "structure": {"cell": {"a": 9.967, "b": 3.855, "c": 12.983, "beta": 110.49}, "sites": [["Zr", "4i", 0.0244, 0, 0.3782], ["Zr", "4i", 0.1063, 0, 0.9204], ["Zr", "4i", 0.2461, 0, 0.2261], ["Fe", "4i", 0.2646, 0, 0.5915], ["Si", "4i", 0.3661, 0, 0.4521], ["Si", "4i", 0.3858, 0, 0.9251], ["Si", "4i", 0.4613, 0, 0.7649]], "relaxed_in": "r²SCAN", "starting_structure": "a calculated one from the Alexandria database"}, "values": {"plasma_frequency_eV": 1.68, "rms_fermi_velocity_1e5_m_per_s": 2.08, "resistivity_times_mean_free_path_1e-16_ohm_m2": 39.6, "lowest_plasma_frequency_eV": 1.63, "highest_plasma_frequency_eV": 1.77, "resistivity_times_mean_free_path_along_best_axis_1e-16_ohm_m2": 36.3, "resistivity_times_mean_free_path_along_worst_axis_1e-16_ohm_m2": 41.6}, "ground_state": {"method": "r²SCAN", "program": "dft", "energy_above_hull_meV_per_atom": 9, "magnetic_order": "antiferromagnetic"}, "notes_on_the_results": {"notes": ["The plasma frequency is 1.77 eV at 2° from [101], 1.65 at 14° from [10−1] and 1.63 along b, with a root mean square of 1.68. On their own k-mesh, these sums have 0.42 states per eV and atom at the Fermi level.", "The resistivity times λ is 36.3 × 10⁻¹⁶ Ω m² along [101], 41.3 at 17° from [10−1] and 41.6 along b, with a harmonic mean of 39.6.", "The remaining notes are on the crystal's structure and ground state.", "In its magnetic order, a distortion shifts atoms by up to 0.03 Å, which is averaged out in the structure that is given."]}, "run_times": {"this_property": ["r²SCAN single point with band energies, 26 runs (28 atoms, 240 k-points, spin-polarised): from 1.8 min (bands at 82 k-points) to 12 min (bands at 375 k-points) on 16 vCPUs, summing to 1.9 h.", "BoltzTraP2, band interpolation and Boltzmann transport, 4 runs (28 atoms, 18 bands): from 3 s (82 irreducible k-points) to 21 s (1,874 irreducible k-points) on 4 vCPUs (AMD EPYC), summing to 34 s.", "BoltzTraP2, band interpolation and Boltzmann transport (28 atoms, 18 bands, 4,900 irreducible k-points): 49 s on 32 vCPUs (Intel Xeon).", "Together these used 31 vCPU-hours."]}}